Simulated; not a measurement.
{"formula": "C2HAgN4O2", "space_group": "P2_1/c", "property": "electric field gradients and quadrupole couplings", "method": {"name": "r²SCAN+rVV10", "program": "dft", "known_error": "In our tests on 74 crystals, 83 quadrupole couplings of various elements lay typically 10% from the measured ones, and within 25% four times in five, though small ones can be far off."}, "notes": ["The gradients are for atoms at rest. Vzz is the tensor's principal value of largest size. A coupling is the size of eQVzz/h, for the isotope's tabulated quadrupole moment Q (Stone, IAEA, INDC(NDS)-0833, 2021). A site's number counts its element's sites in the structure's order.", "Our tests had no ²H, and no ¹⁴N in a molecule. Where water or a CH₃, NH₃ or NH₄ group turns, a measured coupling is an average, and can be far smaller.", "The remaining notes are on the crystal's structure and ground state.", "r²SCAN+rVV10 puts Cu's and Ag's filled d levels too high, so such a compound's gap is typically 0.6 to 1.1 eV too narrow, and can close."], "caution": "The crystal's structure or ground state is in some doubt; see the notes after the results.", "values": {"sites": {"Ag": {"Vzz_1e21_V_per_m2": 19.8, "asymmetry": 0.43}, "C1": {"Vzz_1e21_V_per_m2": -2.65, "asymmetry": 0.54}, "C2": {"Vzz_1e21_V_per_m2": 1.6, "asymmetry": 0.27}, "O1": {"Vzz_1e21_V_per_m2": -21.7, "asymmetry": 0.75, "isotope": "17O", "quadrupole_coupling_size_MHz": 13.4, "highest_NQR_line_MHz": 3.71}, "O2": {"Vzz_1e21_V_per_m2": -21.8, "asymmetry": 0.71, "isotope": "17O", "quadrupole_coupling_size_MHz": 13.5, "highest_NQR_line_MHz": 3.75}, "N1": {"Vzz_1e21_V_per_m2": -6.97, "asymmetry": 0.78, "Vzz_axis": "at 38° to its shortest bond (to C)", "isotope": "14N", "quadrupole_coupling_size_MHz": 3.44, "highest_NQR_line_MHz": 3.26}, "N2": {"Vzz_1e21_V_per_m2": -5.32, "asymmetry": 0.33, "Vzz_axis": "at 47° to its shortest bond (to C)", "isotope": "14N", "quadrupole_coupling_size_MHz": 2.63, "highest_NQR_line_MHz": 2.19}, "N3": {"Vzz_1e21_V_per_m2": -7.2, "asymmetry": 0.63, "Vzz_axis": "at 40° to its shortest bond (to C)", "isotope": "14N", "quadrupole_coupling_size_MHz": 3.56, "highest_NQR_line_MHz": 3.23}, "N4": {"Vzz_1e21_V_per_m2": -1.74, "asymmetry": 0.52, "Vzz_axis": "at 62° to its shortest bond (to O)", "isotope": "14N", "quadrupole_coupling_size_MHz": 0.86, "highest_NQR_line_MHz": 0.756}, "H": {"Vzz_1e21_V_per_m2": 2.83, "asymmetry": 0.08, "isotope": "2H", "quadrupole_coupling_size_MHz": 0.195, "highest_NQR_line_MHz": 0.15}}}, "structure": {"cell": {"a": 3.337, "b": 11.471, "c": 11.364, "beta": 91.51}, "sites": [["Ag", "4e", 0.1324, 0.1237, 0.1291], ["C", "4e", 0.0577, 0.1176, 0.7465], ["C", "4e", 0.2939, 0.233, 0.8702], ["O", "4e", 0.4051, 0.6734, 0.9748], ["O", "4e", 0.49, 0.5793, 0.1398], ["N", "4e", 0.0957, 0.0591, 0.8484], ["N", "4e", 0.1765, 0.2285, 0.7564], ["N", "4e", 0.2492, 0.134, 0.9292], ["N", "4e", 0.4743, 0.1663, 0.4222], ["H", "4e", 0.0566, 0.5786, 0.8338]], "relaxed_in": "r²SCAN+rVV10", "starting_structure": "a measured one from the Crystallography Open Database"}, "ground_state": {"method": "r²SCAN+rVV10", "program": "dft", "energy_above_hull_meV_per_atom": 549, "magnetic_order": "none"}, "notes_on_the_results": {"notes": ["By Löwdin's projections, N1's p orbital along the axis of Vzz holds 1.51 electrons, and the two across it 1.15 each on average; N2's p orbital along the axis of Vzz holds 1.53 electrons, and the two across it 1.21 each on average; N3's p orbital along the axis of Vzz holds 1.52 electrons, and the two across it 1.14 each on average. These counts move charge from anions to cations, so they compare only between sites with like neighbours, and to about 0.03 electron. In our tests such counts followed large changes of a gradient, but not always those of about 10%.", "The remaining notes are on the crystal's structure and ground state.", "Its volume ends 8% smaller and its cell's a ends 7% shorter than in the measured structure from which it began. The calculation leaves out thermal and zero-point expansion."]}, "run_times": {"this_property": ["r²SCAN+rVV10 single point with electric field gradients (40 atoms, 108 k-points): 16 s on 16 vCPUs (AMD EPYC).", "r²SCAN+rVV10 single point (40 atoms, 108 k-points): 33 s on 16 vCPUs (AMD EPYC).", "Together these used 13 vCPU-minutes."]}}